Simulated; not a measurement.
{"formula": "Sc4MgPt5", "space_group": "P4/mmm", "property": "orbital make-up of the electronic states", "method": {"name": "r²SCAN, with Löwdin's projections of the states", "program": "our DFT code", "known_error": "In our tests on 61 crystals, our DFT code and VASP agreed within 0.05 eV on a centre and 1 point on a share nine times in ten, but another choice of orbitals often changes a share by 10 to 60% of itself, and typically moves a centre by 0.1 eV, or by 0.3 for an early metal's d and 0.7 for a metal's p."}, "notes": ["Our DFT code projects the states on free atoms' orbitals, made orthogonal by Löwdin's method, and our own script averages over energy, so counts and shares are approximate.", "A shell's centre is the mean energy of the middle 80% of its filled states, over all its element's atoms, and its marks are the means around their 10% and 90% points. Its count includes its share of the bonds, so a formally empty shell has one too.", "Energies are from the Fermi level, and states are counted down to −12 eV, or −17 for Sc 3d. A shell may have gaps between its marks, so its centre is a mean and needn't be a level. Weight in a distant band can pull a mark far out, and the centre too.", "Densities of states are of both spins, and are converged to about 5%, except beside narrow peaks and in dips. Those at the Fermi level are averaged over about 0.1 eV, so beside a steep edge they take in its tail.", "The rest of the states lies in shells that aren't named, such as most elements' outer s, or in no orbital, as between the atoms. Most metals' empty p shells aren't projected on, so their neighbours' counts and shares take in part of that weight.", "The d shell of Sc is wide enough to take in part of the neighbours' states, so its weight in the filled states and at the Fermi level can be too high.", "These states are calculated without spin–orbit coupling, which would split Pt 5d."], "values": {"filled_shells": {"Sc 3d": {"electrons_per_atom": 1.8, "centre_eV": -3.11, "lower_mark_eV": -5.2, "upper_mark_eV": -0.4}, "Pt 5d": {"electrons_per_atom": 9.1, "centre_eV": -3.73, "lower_mark_eV": -5.0, "upper_mark_eV": -2.2}}, "states_at_the_fermi_level_per_eV_per_atom": 0.46, "mean_states_per_eV_per_atom_in_ranges_from_the_fermi_level": {"−1.5 to 0 eV": 0.39, "−0.3 to 0 eV": 0.47, "0 to 0.3 eV": 0.45, "0 to 1.5 eV": 0.79}, "shares_at_the_fermi_level_percent": {"Sc 3d": 40, "Pt 5d": 23, "the rest": 36}, "states_at_the_fermi_level_per_eV_per_atom_of_its_element": {"Sc 3d": 0.46, "Pt 5d": 0.22}}, "structure": {"cell": {"a": 3.271, "c": 16.17}, "sites": [["Sc", "2g", 0, 0, 0.1926], ["Sc", "2g", 0, 0, 0.3973], ["Mg", "1a", 0, 0, 0], ["Pt", "1d", 0.5, 0.5, 0.5], ["Pt", "2h", 0.5, 0.5, 0.0961], ["Pt", "2h", 0.5, 0.5, 0.2952]], "relaxed_in": "r²SCAN", "starting_structure": "a calculated one from the Alexandria database"}, "ground_state": {"method": "r²SCAN", "program": "our DFT code", "energy_above_hull_meV_per_atom": 10, "magnetic_order": "none"}, "notes_on_the_results": {"notes": ["Within 1.5 eV of the Fermi level the density of states, per eV and atom and averaged over about 0.1 eV, is highest (1.32) at the upper end of that range. Within 1.5 eV of the Fermi level it is lowest (0.31) at −1.00 eV."]}, "run_times": {"this_property": ["Our DFT code, r²SCAN single point with density of states (10 atoms, 363 k-points, 1,600-point k-mesh for the density of states): 19 s on 16 vCPUs (AMD EPYC)."]}}